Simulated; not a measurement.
{"property": "adsorption energy", "adsorbate": "Si2Cl6", "adsorbate_name": "hexachlorodisilane", "adsorbate_formula": "Cl6Si2", "surface": "TiN(111), with a full layer of O in the places of the next N", "series": ["Adsorption of Si2Cl6 on TiN(111), changing how the surface is ended"], "definition": "The energy of the slab with one adsorbate, less those of the relaxed clean slab and the free adsorbate, so that a negative one means binding. It has no zero-point, thermal or spin–orbit term.", "method": "Plane-wave PAW DFT, with a dipole correction and Gaussian smearing of 0.2 eV, extrapolated to none. r²SCAN+rVV10 relaxed the slabs at a cutoff of 570 eV with a shifted 2×2 mesh, and their energies are single points with a shifted 3×3 mesh. rev-vdW-DF2 and vdW-DF2 each relaxed the lowest structure and its references again, with no search of its own (so a looser form may be lower in it) and with the slab scaled to its own lattice, at 510 eV (570 for vdW-DF2). The free adsorbate is in a box, at Γ with 0.01 eV of smearing. The DFT code's cutoffs are the middle of a smooth edge, and its single points have its search for lower electronic states. The slab's runs have no spin.", "slab": "The slab was cut from the bulk crystal, with 7 atomic layers, of which 4 are Ti. The lowest 3 are held at the bulk's places. A held layer of O covers its back. Its cell has 48 Ti, 36 N and 24 O, and one adsorbate on one side, which is 1.08 per nm².", "search": "The learned potential PET-MAD with D3 and another learned potential proposed poses from 240 starts and 48 further moves. DFT took a few steps in 10 trials, and went on to relax 4. The search was for the whole molecule, and didn't look for its reactions, whose products may lie much lower. Starts were put in contact, so a barrier may lie between the gas and a structure here.", "known_errors": "This sort of face wasn't checked against measurements. On others r²SCAN+rVV10 mostly bound small adsorbates too strongly, with mean errors of 23% for atoms, radicals and CO on bare metals, 31% for other molecules there and 41% on bare conducting compounds. Against the RPA on its own structures, on Cu, Ru, Mo and TiN, r²SCAN+rVV10 bound molecules more strongly by 0.42 eV on average (44%, in 38 cases), and atoms and radicals by 0.45 eV (12%, in 17). rev-vdW-DF2 did so by 21% and 13%. In 70 random cases, two searches that were at least as thorough as this one differed by over 0.05 eV in five (by up to 1.2 eV, or about 50%), and in a sixth only one of them found a minimum with the molecule whole. So a lower structure is missed in a few per cent or more. In 25 cases, 1.3 to 2 times the area moved the energy by 0.02 eV on average (1%), and 0.19 at most. On ten metallic faces two more held layers moved CO's and O's energies by 0.06 eV on average (2%), and by 0.13 at most.", "notes": ["The full, ordered layer is an idealised ending."], "adsorption_energy_eV": {"r²SCAN+rVV10": -0.56, "rev-vdW-DF2": -0.47, "vdW-DF2": -0.53}, "agreement": "The 3 functionals agree on the sign. They span 0.09 eV, or 16% of r²SCAN+rVV10's value.", "log10_of_the_desorption_rate_per_s": {"about": "Only an estimate, which takes the binding energy for the barrier. Its prefactor of 1e16 per second is assumed, and could be off by two or three powers of ten. Each 0.1 eV of error in the energy is about another, and r²SCAN+rVV10 mostly binds too strongly, so the true rate is probably higher, and may lie outside the range. A reaction may come first.", "150 °C": {"r²SCAN+rVV10": 9, "range_over_the_functionals": [9, 10]}, "300 °C": {"r²SCAN+rVV10": 11, "range_over_the_functionals": [11, 12]}}, "in_r²SCAN+rVV10": {"geometry": {"about": "A bond here is a distance within 0.4 Å of the sum of two covalent radii, or 0.3 Å with H.", "binding": "No atom of it is within bonding distance of the surface, and it has no ordinary hydrogen bond.", "pair_that_comes_nearest_to_a_bond_ang": {"adsorbate Cl to surface Ti": 3.84}, "height_of_its_lowest_Cl_over_the_outermost_O_ang": 2.91, "its_most_changed_bonds_free_and_adsorbed_ang": {"Si–Si": [[2.327, 2.358]], "Si–Cl": [[2.033, 2.035], [2.033, 2.035], [2.034, 2.035], [2.034, 2.035]]}, "largest_move_in_the_slab_but_for_H_ang": {"Ti": 0.01}, "shortest_distance_to_its_periodic_images_ang": 5.81}, "parts_of_the_energy_eV": {"straining_the_slab": 0.0, "straining_the_adsorbate": 0.07, "between_its_periodic_images_without_the_slab": -0.02, "joining_the_two_in_those_shapes": -0.61}, "rVV10's_term_within_the_whole_eV": -0.51, "bader_charges_e": {"net_on_the_adsorbate's_atoms": 0.02}, "dipole_of_the_free_adsorbate_debye": 0.0, "work_function_clean_and_covered_eV": [5.64, 5.6], "d_band_centre_of_the_clean_site_from_the_fermi_level_eV": {"Ti": 0.69}, "other_relaxed_structures": [{"binding": "No atom of it is within bonding distance of the surface, and it has no ordinary hydrogen bond.", "energy_from_the_same_zero_eV": -0.5}], "structure": {"about": "In Å, from the slab's nearest atom, with z along the outward normal.", "cell_ang": [[10.347, 0.0, 0.0], [-5.174, 8.961, 0.0], [0.0, 0.0, 30.0]], "adsorbate": ["Si -0.71 4.75 3.86", "Cl -2.22 2.12 5.77", "Si -1.88 2.71 3.86", "Cl -3.67 2.94 2.91", "Cl -0.79 1.28 2.91", "Cl 1.08 4.53 2.91", "Cl -1.80 6.19 2.91", "Cl -0.37 5.34 5.77"], "nearest_atoms_of_the_slab": ["O 0.00 0.00 0.00", "O -5.18 2.99 0.00", "O -2.59 7.47 0.00", "O 2.59 4.48 0.00", "O -2.59 1.49 0.00", "O 0.00 5.98 0.00", "O -2.58 4.48 0.00", "O 0.00 2.99 0.00", "Ti -1.72 5.99 -0.92", "Ti 0.87 4.49 -0.92"]}}, "as_the_other_functionals_relaxed_it": {"rev-vdW-DF2": {"lattice_longer_by_percent": 0.1, "distance_from_its_Cl_to_Ti_ang": 3.92}, "vdW-DF2": {"lattice_longer_by_percent": 2.5, "distance_from_its_Cl_to_Ti_ang": 3.86}}, "orbital_levels_from_the_vacuum_eV": {"about": "An empty level within 1.2 eV of the vacuum is left out.", "r²SCAN+rVV10": {"free_adsorbate": {"highest_filled": -7.79, "lowest_empty": -1.72}}}, "runs_below": "They are those on the slab with its adsorbate, and any that ran out of memory. The references' had like inputs, and are left out with their warnings. The first steps were stopped after six on purpose, which the DFT code can call a failure.", "run_times": ["relaxations with a learned potential, and not DFT (116 atoms): 29 s on one shared H100.", "search for poses with the learned potential PET-MAD-S 1.6.0 and D3 (116 atoms): 1,171 s on 16 vCPUs (AMD EPYC).", "r²SCAN+rVV10 first steps from several poses in the DFT code, 3 runs (116 atoms): 345 to 980 s each on 8 vCPUs (AMD EPYC).", "r²SCAN+rVV10 relaxation, 4 runs (116 atoms): 71 to 270 s each on 8 vCPUs (AMD EPYC, Intel Xeon).", "run in the DFT code that needed more memory, 2 runs: 558 to 911 s each on 8 vCPUs (AMD EPYC, Intel Xeon).", "r²SCAN+rVV10 single point (116 atoms): 825 s on 16 vCPUs (Intel Xeon).", "r²SCAN+rVV10 single point, 3 runs (116 atoms): 417 to 771 s each on 8 vCPUs (AMD EPYC, Intel Xeon).", "rev-vdW-DF2 relaxation (116 atoms): 192 s on 8 vCPUs (AMD EPYC).", "rev-vdW-DF2 single point (116 atoms): 269 s on 8 vCPUs (Intel Xeon).", "vdW-DF2 relaxation (116 atoms): 854 s on 8 vCPUs (Intel Xeon).", "vdW-DF2 single point (116 atoms): 153 s on 8 vCPUs (AMD EPYC)."]}